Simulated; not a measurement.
{"formula": "Cu2CdGeSeS3", "space_group": "Cm", "property": "point defect", "of": {"defect": "Cd vacancy"}, "method": {"name": "DD-RSH-CAM supercell at one k-point, with the atoms held where r²SCAN left them after a search in PBEsol, and corrected for its size", "program": "VASP 6.6.1, with our DFT code for the band gap and the permittivities, and pydefect 0.10.1 for the correction"}, "notes": ["Charges from +2 to −2 were calculated, in a supercell of 48 atoms whose images lie 10.3 Å apart. There, at one mean-value k-point, away from Γ, VASP relaxed 26 defect structures with PBEsol, and then, with r²SCAN, the best at each charge that the defect held. A relaxation stops, often at its first step in the second functional, once it is predicted to gain under 4 meV more in the first or 8 meV in the second, and that gain is counted. One that runs out of steps may have up to 50 meV left. The size correction (after Kumagai and Oba) uses a static permittivity of 11.4 to 11.7 by axis.", "At a charge of 0 or above, the vacancy's holes can bond the anions around it in many ways. So further starting structures brought those anions together, or moved one towards the empty site. The most promising new structures, if any, were also relaxed in r²SCAN, and count where it finds them clearly lower. A still lower one isn't ruled out.", "The remaining notes are on the crystal's structure and ground state.", "r²SCAN puts Cu's and Ag's filled d levels too high, so such a compound's gap is typically 0.6 to 1.1 eV too narrow, and can close."], "caution": "Some of these results are doubtful; see the notes after them.", "structure": {"cell": {"a": 7.872, "b": 7.862, "c": 6.581, "beta": 126.17}, "sites": [["Cu", "4b", 0, 0.2353, 0], ["Cd", "2a", 0.4909, 0, 0.4775], ["Ge", "2a", 0.9838, 0, 0.4829], ["Se", "2a", 0.3571, 0, 0.762], ["S", "2a", 0.8914, 0, 0.7488], ["S", "4b", 0.3561, 0.2743, 0.2184]], "relaxed_in": "r²SCAN", "starting_structure": "a calculated one from the Open Quantum Materials Database"}, "values": {"host_band_gap_eV": 1.87, "stable_charges": null, "transition_levels": [{"charges": "0/-2", "above_valence_band_eV": null, "below_conduction_band_eV": null}]}, "ground_state": {"method": "r²SCAN", "program": "our DFT code", "energy_above_hull_meV_per_atom": 14, "magnetic_order": "none"}, "notes_on_the_results": {"notes": ["VASP then ran DD-RSH-CAM on two of the defect's structures and on the perfect cell, with the atoms held. Those are the states that were stable in r²SCAN or might become so, and the hybrid hasn't tested any other charge. The valence-band top is the perfect cell's highest level, moved by r²SCAN's step from its k-point to the true top, and the gap of 1.9 eV is DD-RSH-CAM's by our DFT code. DD-RSH-CAM's share of exact exchange falls from 100% at short range to 11% at long range, which is the inverse of the crystal's electronic permittivity, and is half way between at 0.4 Å. In our tests DD-RSH-CAM gives Cu₂O its measured gap, but makes those of CuCl, CuBr and CuI 0.5 to 0.8 eV too wide.", "As the Fermi level rises through the gap, the defect's charge seems to go from 0 to −2. (0/−2) isn't settled: at a charge of −1, no state was found that holds its hole, but with a calculated band mass of 0.64 free-electron masses that would be bound too tightly for a hydrogen-like model. Whatever that state's energy, the charges 0 and −2 cross 0.51 eV above the valence-band top and 1.36 eV below the conduction-band bottom. The charge of 0 may not be stable at all, since the state at a charge of −1 may lie lower. No positive state was found to be stable in the gap.", "Counting from the valence-band top, the study from r²SCAN's energies, in HSE06's gap of 1.4 eV, has (0/−2) unsettled at 0.28 eV.", "At a charge of −2, its 3 nearest S (at first 2.55 Å away) move about 0.15 Å inwards, and its nearest Se (at first 2.63 Å away) moves about 0.25 Å inwards. At a charge of 0, its 3 nearest S (at first 2.55 Å away) move by 0.2 to 0.6 Å inwards, and its nearest Se (at first 2.63 Å away) moves about 0.65 Å inwards, and one S and one Se have formed a bond of 2.36 Å.", "At a charge of 0, DD-RSH-CAM leaves a force of 0.8 eV/Å, net of any in the perfect cell, on an atom, so that state might gain up to some tenths of an eV by relaxing."], "on_the_method": {"known_error": "This sort of defect wasn't checked systematically, but donors' levels deeper than 0.1 eV were 0.4 eV from measured ones on average, and anion vacancies' 0.2 eV."}}, "run_times": {"this_property": ["Our DFT code, r²SCAN DFPT permittivity and Born charges with their ground state (8 atoms, 245 k-points, further k-points of its own for the field's response): 9.6 min on 4 vCPUs (Intel Xeon Platinum 8488C).", "Our DFT code, RPA@r²SCAN dielectric matrix at one q-point with its ground state (8 atoms, 4 k-points, 686 empty bands, 150 eV screening cutoff): 19 s on 16 vCPUs (Intel Xeon).", "Our DFT code, DD-RSH-CAM single point (8 atoms, 100 k-points): 2.3 min on 16 vCPUs (Intel Xeon).", "Our DFT code, DD-RSH-CAM's screened stand-in single point with band energies (8 atoms, 100 k-points, bands at 2 k-points): 1.9 min on 16 vCPUs (Intel Xeon).", "Our DFT code, r²SCAN single point (8 atoms, 60 k-points): 10 s on 4 vCPUs (Intel Xeon 6975P-C).", "Our DFT code, HSE06 single point with band energies (8 atoms, 100 k-points, bands at 2 k-points): 41 s on 16 vCPUs (AMD EPYC).", "Our DFT code, r²SCAN single point with band energies (8 atoms, 128 k-points, bands at 4 k-points): 9 s on 4 vCPUs (AMD EPYC).", "Our DFT code, r²SCAN DFPT Γ-point phonons, permittivity and Born charges with their ground state (8 atoms, 245 k-points, further k-points of its own for the field's response): 5.5 min on 4 vCPUs (AMD EPYC 9R45).", "pydefect, finite-size charge corrections, 18 runs: 2 s each on 4 vCPUs, summing to 36 s.", "Its runs, timed or not, include those on the perfect crystal, and the semilocal search for the defect's structures."]}}